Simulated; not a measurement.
{"formula": "PuNbO6", "space_group": "R-3", "property": "Bader charges", "method": {"name": "r²SCAN+U (U = 1 eV on Pu), with Bader's analysis of the density", "program": "our DFT code", "known_error": "In our tests on over 100 crystals, our DFT code's and VASP's mean charges of an element differed by 0.01 e in the median, and by about 0.3 e at most, in perchlorates, where our DFT code's match a calculation with all the electrons."}, "notes": ["A Bader charge is not an oxidation state: in a salt it's usually smaller, and in an alloy it also counts how the atoms share the space.", "Our own script averages the atoms' charges, and gives any maximum of the density on a bond between two like atoms of a non-metal or metalloid to those atoms.", "The values leave out spin–orbit coupling.", "The remaining notes are on the crystal's structure and ground state.", "With spin–orbit coupling a gap in r²SCAN+U is usually too narrow, so it needn't be nearer the real one than the gap without.", "r²SCAN+U can choose the wrong magnetic order, or give one to a crystal that really has none."], "caution": "The crystal's structure or ground state is in some doubt; see the notes after the results.", "values": {"mean_charges_e": {"Pu": 2.88, "Nb": 2.92, "O": -0.97}, "mean_basin_volumes_Å3": {"Pu": 13.1, "Nb": 9.0, "O": 15.2}}, "structure": {"cell": {"a": 5.372, "c": 13.718}, "sites": [["Pu", "3a", 0, 0, 0], ["Nb", "3b", 0, 0, 0.5], ["O", "18f", 0.0015, 0.4144, 0.2496]], "relaxed_in": "r²SCAN+U (U = 1 eV on Pu)", "starting_structure": "a calculated one from the Alexandria database"}, "ground_state": {"method": "r²SCAN+U", "program": "our DFT code", "energy_above_hull_meV_per_atom": 240, "magnetic_order": "antiferromagnetic"}, "notes_on_the_results": {"notes": ["The remaining notes are on the crystal's structure and ground state.", "The ground state's moments on plutonium are the spins alone, without the orbital moments that spin–orbit coupling brings. The real moments on plutonium, and their order, may be quite different, or they may vanish."]}, "run_times": {"this_property": ["Our DFT code, r²SCAN+U single point with Bader charges (16 atoms, 200 k-points, spin-polarised): 58 s on 16 vCPUs (Intel Xeon)."]}}